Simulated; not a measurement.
{"property": "adsorption energy", "adsorbate": "MeOH", "adsorbate_name": "methanol", "adsorbate_formula": "CH4O", "surface": "Ru(0001), with a quarter layer of O in hcp hollows (2×2)", "series": ["Adsorption of water and the alcohols, ROH, on Ru(0001), with a quarter layer of O in hcp hollows (2×2), changing the group R", "Adsorption of MeOH on metals with adsorbed O, changing the metal, with its usual cover of O", "Adsorption of MeOH on the metals, nitrides and oxides that meet in selective deposition, changing the surface", "Adsorption of MeOH on Ru(0001), changing how the surface is ended"], "definition": "The energy of the slab with one adsorbate, less those of the relaxed clean slab and the free adsorbate, so that a negative one means binding. It has no zero-point, thermal or spin–orbit term.", "method": "Plane-wave PAW DFT, with a dipole correction and Gaussian smearing of 0.2 eV, extrapolated to none. r²SCAN+rVV10 relaxed the slabs at a cutoff of 570 eV with a shifted 2×2 mesh, and their energies are single points with a shifted 3×3 mesh. rev-vdW-DF2, vdW-DF2 and RPBE each relaxed the lowest structure and its references again, with no search of its own (so a looser form may be lower in it) and with the slab scaled to its own lattice, at 510 eV (570 for vdW-DF2). The free adsorbate is in a box, at Γ with 0.01 eV of smearing. The DFT code's cutoffs are the middle of a smooth edge, and its single points have its search for lower electronic states. The slab's runs have no spin.", "slab": "The slab was cut from the bulk crystal, with 4 atomic layers. The lowest 2 are held at the bulk's places. Its cell has 64 Ru and 4 O, and one adsorbate on one side, which is 0.99 per nm².", "search": "The learned potential PET-MAD with D3 and another learned potential proposed poses from 208 starts and 48 further moves. DFT took a few steps in 10 trials, and went on to relax 5. The search was for the whole molecule, and didn't look for its reactions, whose products may lie much lower. Starts were put in contact, so a barrier may lie between the gas and a structure here.", "known_errors": "This sort of face wasn't checked against measurements. On others r²SCAN+rVV10 mostly bound small adsorbates too strongly, with mean errors of 23% for atoms, radicals and CO on bare metals, 31% for other molecules there and 41% on bare conducting compounds. Against the RPA on its own structures, on Cu, Ru, Mo and TiN, r²SCAN+rVV10 bound molecules more strongly by 0.42 eV on average (44%, in 38 cases), and atoms and radicals by 0.45 eV (12%, in 17). rev-vdW-DF2 did so by 21% and 13%. In 70 random cases, two searches that were at least as thorough as this one differed by over 0.05 eV in five (by up to 1.2 eV, or about 50%), and in a sixth only one of them found a minimum with the molecule whole. So a lower structure is missed in a few per cent or more. In 25 cases, 1.3 to 2 times the area moved the energy by 0.02 eV on average (1%), and 0.19 at most. On ten metallic faces two more held layers moved CO's and O's energies by 0.06 eV on average (2%), and by 0.13 at most.", "adsorption_energy_eV": {"r²SCAN+rVV10": -1.16, "rev-vdW-DF2": -0.99, "vdW-DF2": -0.82, "RPBE": -0.33}, "agreement": "The 4 functionals agree on the sign. They span 0.83 eV, or 72% of r²SCAN+rVV10's value.", "log10_of_the_desorption_rate_per_s": {"about": "Only an estimate, which takes the binding energy for the barrier. Its prefactor of 1e15 per second is assumed, and could be off by two or three powers of ten. Each 0.1 eV of error in the energy is about another, and r²SCAN+rVV10 mostly binds too strongly, so the true rate is probably higher, and may lie outside the range. A reaction may come first.", "150 °C": {"r²SCAN+rVV10": 1, "range_over_the_functionals": [1, 11]}, "300 °C": {"r²SCAN+rVV10": 5, "range_over_the_functionals": [5, 12]}}, "in_r²SCAN+rVV10": {"geometry": {"about": "A bond here is a distance within 0.4 Å of the sum of two covalent radii, or 0.3 Å with H.", "binding": "Its O is bonded to 1 Ru of the surface. It donates 1 hydrogen bond.", "bonds_to_the_surface": {"adsorbate O (which had bonds to 1 C and 1 H) to surface Ru": {"ang": [2.22], "bond_index_ICOBI": [0.22]}}, "hydrogen_bonds_ang": [{"adsorbate O–H···O": 2.17}], "height_of_its_lowest_O_over_the_outermost_O_ang": 1.0, "its_most_changed_bonds_free_and_adsorbed_ang": {"C–O": [[1.42, 1.442]], "O–H": [[0.96, 0.971]], "C–H": [[1.095, 1.09], [1.095, 1.09], [1.088, 1.088]]}, "angles_free_and_adsorbed_deg": {"at its bonded O": [[108.1], [110.0]]}, "largest_move_in_the_slab_but_for_H_ang": {"O": 0.06}, "shortest_distance_to_its_periodic_images_ang": 8.31}, "parts_of_the_energy_eV": {"straining_the_slab": 0.05, "straining_the_adsorbate": 0.03, "joining_the_two_in_those_shapes": -1.24}, "rVV10's_term_within_the_whole_eV": -0.27, "bader_charges_e": {"net_on_the_adsorbate's_atoms": 0.07, "at_its_closest_bonds_before_and_after": {"adsorbate O (which had bonds to 1 C and 1 H)": [-1.11, -1.14], "surface Ru": [-0.01, 0.15]}}, "dipole_of_the_free_adsorbate_debye": 1.6, "work_function_clean_and_covered_eV": [5.29, 4.47], "d_band_centre_of_the_clean_site_from_the_fermi_level_eV": {"Ru": -1.64}, "vibrations": {"about": "Harmonic and unscaled. The slab is fixed but for atoms bonded to the adsorbate (unless 6.5 or more times as heavy as their partner), so some modes are partly the slab's. The zero-point change is with all of it fixed. The adsorbed list has only modes with over 12% of their kinetic energy on the adsorbate. Modes against the surface are rough, and those under 100 cm⁻¹ aren't listed.", "free_per_cm": [3829, 3113, 3035, 2982, 1507, 1494, 1472, 1373, 1172, 1082, 1041, 301], "adsorbed_per_cm": [3642, 3136, 3113, 3025, 1486, 1478, 1457, 1359, 1168, 1101, 994, 572, 309, 221, 203, 190, 177, 164, 130], "change_of_zero_point_energy_on_adsorption_eV": 0.07}, "other_relaxed_structures": [{"binding": "1 of its H is bonded to 1 Ru of the surface. It donates 1 hydrogen bond.", "closest_bonds": ["adsorbate H (which had bonds to 1 C) to surface Ru, 1.94 Å"], "energy_from_the_same_zero_eV": -0.66}], "structure": {"about": "In Å, from the slab's nearest atom, with z along the outward normal.", "cell_ang": [[10.788, 0.0, 0.0], [-5.394, 9.343, 0.0], [0.0, 0.0, 24.0]], "adsorbate": ["C 0.52 -3.56 1.98", "O -0.18 -2.80 0.98", "H 1.60 -3.39 1.91", "H 0.14 -3.29 2.96", "H 0.31 -4.61 1.77", "H -0.05 -1.85 1.13"], "nearest_atoms_of_the_slab": ["O 0.00 0.00 0.00", "Ru -0.01 -3.05 -1.22", "O 2.70 -4.63 -0.03", "Ru -1.44 -0.76 -1.19", "Ru 1.44 -0.77 -1.18", "Ru 1.27 -5.45 -1.17", "O -2.69 -4.62 -0.04", "Ru 2.71 -2.98 -1.17", "Ru -2.71 -2.98 -1.17", "Ru -1.27 -5.46 -1.17"]}}, "as_the_other_functionals_relaxed_it": {"rev-vdW-DF2": {"lattice_longer_by_percent": 0.5, "bond_from_its_O_to_Ru_ang": 2.23}, "vdW-DF2": {"lattice_longer_by_percent": 3.6, "binding": "Its O is bonded to 1 Ru of the surface.", "bond_from_its_O_to_Ru_ang": 2.34}, "RPBE": {"lattice_longer_by_percent": 1.4, "bond_from_its_O_to_Ru_ang": 2.36}}, "orbital_levels_from_the_vacuum_eV": {"about": "An empty level within 1.2 eV of the vacuum is left out.", "r²SCAN+rVV10": {"free_adsorbate": {"highest_filled": -6.6}}}, "runs_below": "They are those on the slab with its adsorbate, and any that ran out of memory. The references' had like inputs, and are left out with their warnings. The first steps were stopped after six on purpose, which the DFT code can call a failure.", "run_times": ["relaxations with a learned potential, and not DFT (74 atoms): 22 s on one shared H100.", "search for poses with the learned potential PET-MAD-S 1.6.0 and D3 (74 atoms): 518 s on 16 vCPUs (Intel Xeon).", "r²SCAN+rVV10 first steps from several poses in the DFT code, 3 runs (74 atoms): 371 to 560 s each on 8 vCPUs (AMD EPYC).", "r²SCAN+rVV10 relaxation, 3 runs (74 atoms): 202 to 407 s each on 8 vCPUs (AMD EPYC).", "r²SCAN+rVV10 forces at displaced structures, for vibrations, in the DFT code (74 atoms): 1,720 s on 8 vCPUs (AMD EPYC).", "r²SCAN+rVV10 single point, 2 runs (74 atoms): 249 to 511 s each on 8 vCPUs (AMD EPYC).", "rev-vdW-DF2 relaxation (74 atoms): 101 s on 8 vCPUs (AMD EPYC).", "rev-vdW-DF2 single point (74 atoms): 107 s on 8 vCPUs (AMD EPYC).", "vdW-DF2 relaxation (74 atoms): 243 s on 8 vCPUs (AMD EPYC).", "vdW-DF2 single point (74 atoms): 89 s on 8 vCPUs (AMD EPYC).", "RPBE relaxation (74 atoms): 199 s on 8 vCPUs (Intel Xeon).", "RPBE single point (74 atoms): 77 s on 8 vCPUs (AMD EPYC)."]}